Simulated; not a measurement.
{"formula": "Sr5Sb4", "space_group": "Cmce", "property": "band gap under pressure", "method": {"name": "r²SCAN+rVV10, from cells of slightly less and more volume with the shape and atoms relaxed, at 0 K", "program": "dft", "known_error": "In our tests of r²SCAN on nine mostly stiff crystals without moments, the gap's dE/d ln V was on average 1.0 eV from the measured one and its dE/dP 7 meV per GPa, though a soft crystal's error per GPa can be many times that."}, "notes": ["The slopes leave out spin–orbit coupling, which can change them."], "caution": "Some of these results are doubtful; see the notes after them.", "values": {"gap_slope_with_pressure_meV_per_GPa": -40.2, "gap_slope_with_log_volume_eV": 1.46, "least_direct_gap_slope_with_log_volume_eV": 0.96, "hydrostatic_bulk_modulus_GPa": 36.4}, "structure": {"cell": {"a": 17.02, "b": 8.624, "c": 8.646}, "sites": [["Sr", "4a", 0, 0, 0], ["Sr", "16g", 0.1462, 0.1689, 0.3351], ["Sb", "8d", 0.1981, 0, 0], ["Sb", "8f", 0, 0.1181, 0.6183]], "relaxed_in": "r²SCAN+rVV10", "starting_structure": "a guess, made by putting other elements into another crystal's structure, and relaxing or resizing it with learned potentials"}, "ground_state": {"method": "r²SCAN+rVV10", "program": "dft", "energy_above_hull_meV_per_atom": 0, "band_gap_eV": 0.29, "band_gap_with_spin_orbit_eV": 0.28, "magnetic_order": "none"}, "notes_on_the_results": {"notes": ["With 1% less and more volume (steps of 0.01 in ln V), and the shape and atoms relaxed, the pressure changes by +0.37 and −0.36 GPa, which is a bulk modulus of 36.4 GPa. Each 1% of volume changes a by 0.37%, b by 0.31% and c by 0.32%.", "The r²SCAN+rVV10 gap changes by −15 meV when squeezed and by +15 meV when stretched, so dE/d ln V is 1.46 eV and dE/dP is −40.2 meV per GPa.", "The least direct gap changes by −10 meV when squeezed and by +10 meV when stretched, so its dE/d ln V is 0.96 eV and its dE/dP is −26.3 meV per GPa.", "A slope of under 1 eV in the volume is within the method's error, so even its sign is unsure.", "The remaining notes are on the crystal's structure and ground state.", "In r²SCAN+rVV10, a gap as narrow as this crystal's is often half the real one, or less."]}, "run_times": {"this_property": ["r²SCAN+rVV10 relaxation in a fixed cell, 6 runs (18 atoms, 72 k-points): from 13 s (1 step) to 29 s (4 steps) on 16 vCPUs (AMD EPYC), summing to 2.2 min.", "r²SCAN+rVV10 single point with band energies, 3 runs (18 atoms, 36 k-points, bands at 66 k-points): 22 to 25 s each on 16 vCPUs (AMD EPYC), summing to 71 s.", "Together these used 54 vCPU-minutes."]}}